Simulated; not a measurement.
{"formula": "LaAuZn2Ge", "space_group": "I4mm", "property": "Mössbauer parameters", "of": {"nucleus": "197Au"}, "method": {"name": "r²SCAN", "program": "dft", "known_error": "Those of linear gold(I) were 11 to 38% too small, and those of square-planar gold(III) up to 1.9 mm/s off, most of all where the measured one is near zero."}, "notes": ["Spin–orbit coupling is left out, which can move the gradients at and beside Au. In our tests it moved some heavy elements' by next to nothing, and Bi's in Bi₂Se₃ by over half.", "The line was fitted to shifts from −1.47 to +2.45 mm/s, so one outside that range may be further off."], "values": {"sites": {"Au": {"isomer_shift_mm_per_s": null, "quadrupole_splitting_mm_per_s": -0.85, "Vzz_1e21_V_per_m2": -7.98, "asymmetry": 0, "Vzz_axis": "along c (towards a neighbouring Ge)"}}}, "structure": {"cell": {"a": 4.264, "c": 11.091}, "sites": [["La", "2a", 0, 0, 0], ["Au", "2a", 0, 0, 0.3712], ["Zn", "4b", 0, 0.5, 0.2389], ["Ge", "2a", 0, 0, 0.6027]], "relaxed_in": "r²SCAN", "starting_structure": "a guess, made by putting other elements into another crystal's structure, and relaxing or resizing it with learned potentials"}, "ground_state": {"method": "r²SCAN", "program": "dft", "energy_above_hull_meV_per_atom": 0, "magnetic_order": "none"}, "notes_on_the_results": {"notes": ["The parameters are for atoms at rest. Velocities are for the γ ray of 77.3 keV. The splitting has the sign of eQVzz, for the ground level's tabulated quadrupole moment Q of +547 mb (Stone, IAEA, INDC(NDS)-0833, 2021).", "At Au the isomer shift comes out as +4.30 mm/s.", "At Au, a coarser mesh of k-points changes the quadrupole splitting by 0.10 mm/s.", "By Löwdin's projections in the DFT code, Au's d orbitals hold 9.66 electrons, and dxy + dx²−y² − (dxz + dyz)/2 − dz² is +0.03, with z along the axis of Vzz. These counts move charge from anions to cations, so they compare only between sites with like neighbours, and to about 0.03 electron. A positive imbalance makes Vzz more positive, but uneven p orbitals, which aren't counted, often outweigh it.", "The isomer shift is against a source in Pt, from the density at the nucleus by a straight line that is fitted to the measured shifts of 12 sites. It misses those by nearly a fifth of their range, so the shift isn't given as a value."]}, "run_times": {"this_property": ["r²SCAN single point with electric field gradients (5 atoms, 4,000 k-points): 52 s on 4 vCPUs (Intel Xeon).", "r²SCAN single point with electric field gradients on a coarser k-mesh as a check (5 atoms, 1,944 k-points): 18 s on 4 vCPUs (Intel Xeon).", "r²SCAN single point (5 atoms, 864 k-points): 15 s on 4 vCPUs (AMD EPYC).", "Together these used 5.7 vCPU-minutes."]}}